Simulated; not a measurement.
{"formula": "IrSbTe", "space_group": "P2_13", "property": "band gap under pressure", "method": {"name": "r²SCAN, from cells of slightly less and more volume with the shape and atoms relaxed, at 0 K", "program": "dft", "known_error": "In our tests of r²SCAN on nine mostly stiff crystals without moments, the gap's dE/d ln V was on average 1.0 eV from the measured one and its dE/dP 7 meV per GPa, though a soft crystal's error per GPa can be many times that."}, "notes": ["The slopes leave out spin–orbit coupling, which can change them."], "caution": "Some of these results are doubtful; see the notes after them.", "values": {"gap_slope_with_pressure_meV_per_GPa": -16.5, "gap_slope_with_log_volume_eV": 2.21, "least_direct_gap_slope_with_log_volume_eV": 0.43, "hydrostatic_bulk_modulus_GPa": 134}, "structure": {"cell": {"a": 6.448}, "sites": [["Ir", "4a", 0.0021, 0.0021, 0.0021], ["Sb", "4a", 0.6268, 0.6268, 0.6268], ["Te", "4a", 0.3749, 0.3749, 0.3749]], "relaxed_in": "r²SCAN", "starting_structure": "a calculated one from the Materials Project"}, "ground_state": {"method": "r²SCAN", "program": "dft", "energy_above_hull_meV_per_atom": 0, "band_gap_eV": 0.92, "band_gap_with_spin_orbit_eV": 0.89, "magnetic_order": "none"}, "notes_on_the_results": {"notes": ["With 2% less and more volume (steps of 0.02 in ln V), and the shape and atoms relaxed, the pressure changes by +2.81 and −2.53 GPa, which is a bulk modulus of 134 GPa.", "The r²SCAN gap changes by −45 meV when squeezed and by +44 meV when stretched, so dE/d ln V is 2.21 eV and dE/dP is −16.5 meV per GPa.", "The least direct gap changes by −11 meV when squeezed and by +6 meV when stretched, so its dE/d ln V is 0.43 eV and its dE/dP is −3.2 meV per GPa. The two sides differ, so that slope is rough.", "A slope of under 1 eV in the volume is within the method's error, so even its sign is unsure.", "The remaining notes are on the crystal's structure and ground state.", "Without spin–orbit coupling, a narrow gap in r²SCAN of a compound of Sb, Te, Hg or Tl can be too wide as well as too narrow."]}, "run_times": {"this_property": ["r²SCAN relaxation in a fixed cell, 3 runs (12 atoms, 128 k-points): from 26 s (3 steps) to 29 s (4 steps) on 4 vCPUs (AMD EPYC), summing to 83 s.", "r²SCAN single point with band energies, 3 runs (12 atoms, bands at 33 k-points): from 16 s (32 k-points) to 22 s (5×5×5 k-mesh) on 4 vCPUs (AMD EPYC), summing to 57 s.", "Together these used 9.3 vCPU-minutes."]}}